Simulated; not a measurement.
{"formula": "MgNiCo3O8", "space_group": "R-3m", "property": "lattice thermal conductivity", "of": {"temperature_K": 600}, "method": {"name": "the phonons' Boltzmann equation with three-phonon, four-phonon and isotope scattering but none by spins, and wave-like tunnelling between branches, on forces from r²SCAN+U", "program": "The DFT code, phono3py 4.13 and FourPhonon 1.3, with our own scripts for the force constants", "known_error": "In our test of r²SCAN near 300 K on 44 crystals that are bonded in three dimensions, it lay typically 13% above single crystals' measured values and 50% above polycrystals', and one in ten was off by a factor of 2. None of those was a metal or a magnet, or held hydrogen."}, "notes": ["The crystal is taken as perfectly ordered, and any mixing of its elements on one kind of site, as in a solid solution, would usually lower the conductivity, and greatly if their masses differ widely.", "The conductivity is a mean over directions, for the perfect lattice as it is at 0 K, whether or not that survives to this temperature.", "The force constants were fitted to the forces in 88 randomly displaced supercells, with Born charges found by perturbation theory with PBEsol+U, on the crystal as relaxed in that, with a U of 3.32 eV on Co and 6.2 eV on Ni.", "The forces are those of the ferrimagnetic state that was calculated, at 0 K. Heat that the spins carry is left out, and so is their scattering of phonons. That scattering would lower the lattice's part, above all where the spins are disordered. In our test at 300 K, MnF₂, MnO and MnTe, and NiO and Fe₂O₃ with a U, came out at 0.7 to 1.4 times their measured conductivities, but Cr₂O₃ at 3.4 times.", "The strongest bonds set the cubic forces' share, which says little of a loosely held atom.", "The carriers' medians are weighted by the heat that each mode carries, and that of the free path needn't be the product of the other two. These medians follow whichever modes still carry the heat, so more scattering can raise them.", "The carriers' speed along a direction is only its part that way, and the figures that name no direction are of the mean.", "Branches are counted from the lowest at each wavevector.", "The phonons' mesh has 729 wavevectors, and a listed mode's share of the heat is that of all its equivalent wavevectors together. The modes nearest Γ also stand for the longer waves that the mesh misses, so their shares, and those of the lowest frequencies, depend on the mesh.", "Tunnelling between branches is in the conductivity, and is left out of the shares of the heat and of the medians.", "An element's sites are numbered in the order in which the structure lists them.", "The heat capacity and the diffusivity too are the vibrations' alone.", "Wavevectors q are in the reciprocal axes of the conventional cell.", "The remaining notes are on the crystal's structure and ground state.", "In our tests on oxides, the gap in r²SCAN with a U missed measured ones by 0.5 eV on average, and was about as often too wide as too narrow.", "r²SCAN+U can choose the wrong magnetic order, or give one to a crystal that really has none."], "caution": "The crystal's structure or ground state is in some doubt; see the notes after the results.", "structure": {"cell": {"a": 5.721, "c": 14.295}, "sites": [["Mg", "3a", 0, 0, 0], ["Ni", "3b", 0, 0, 0.5], ["Co", "9e", 0.5, 0, 0], ["O", "6c", 0, 0, 0.2665], ["O", "18h", 0.1535, 0.8465, 0.5978]], "relaxed_in": "r²SCAN+U (U = 2.4 eV on Ni and 2.3 eV on Co)", "starting_structure": "a calculated one from the Materials Project"}, "values": {"conductivity_W_per_m_K": 9.0, "conductivity_by_axis_W_per_m_K": {"a": 11, "b": 11, "c": 4.5}, "isotopically_pure_conductivity_W_per_m_K": 9.0, "conductivity_in_100_nm_grains_W_per_m_K": 6.6, "conductivity_by_axis_within_one_100_nm_grain_W_per_m_K": {"a": 8.4, "b": 8.4, "c": 3.0}, "frequency_below_which_heat_is_carried_in_100_nm_grains_cm-1": {"50%": 116, "90%": 294}, "percent_of_heat_by_the_lowest_three_branches_in_100_nm_grains": 70, "lattice_thermal_diffusivity_mm2_per_s": 2.5, "isochoric_heat_capacity_MJ_per_m3_K": 3.63, "heat_carriers": {"median_free_path_nm": 22, "median_speed_km_per_s": 4.1, "median_lifetime_ps": 5.0, "percent_of_heat_capacity_that_carries_half_the_heat": 1.1}, "heat_carriers_along_the_best_direction": {"median_speed_km_per_s": 3.4, "median_lifetime_ps": 4.6, "percent_of_heat_capacity_that_carries_half_the_heat": 0.75}, "heat_carriers_along_the_worst_direction": {"median_speed_km_per_s": 2.5, "median_lifetime_ps": 8.2, "percent_of_heat_capacity_that_carries_half_the_heat": 0.29}, "frequency_below_which_heat_is_carried_cm-1": {"50%": 96, "90%": 264}, "percent_of_heat_by_frequency_cm-1": {"0 to 50": 18, "50 to 100": 34, "100 to 150": 22, "150 to 200": 8, "200 to 250": 6, "250 to 300": 5, "300 to 350": 1, "350 to 400": 1, "over 400": 5}, "percent_of_heat_by_branch": {"1": 18, "2": 31, "3": 28, "4": 2, "5": 1, "6": 2, "7 to 39": 17}, "modes_that_carry_the_most_heat": [{"branch": 3, "at": "q = (1/9, 0, 0)", "equivalent_wavevectors": 6, "frequency_cm-1": 58, "speed_km_per_s": 7.6, "lifetime_ps": 21, "percent_of_heat": 6.1}, {"branch": 2, "at": "q = (1/9, 0, 0)", "equivalent_wavevectors": 6, "frequency_cm-1": 35, "speed_km_per_s": 4.6, "lifetime_ps": 38, "percent_of_heat": 4.3}, {"branch": 2, "at": "q = (0, 1/9, 1/3)", "equivalent_wavevectors": 6, "frequency_cm-1": 42, "speed_km_per_s": 4.2, "lifetime_ps": 41, "percent_of_heat": 3.5}, {"branch": 3, "at": "q = (1/9, 0, 1/3)", "equivalent_wavevectors": 6, "frequency_cm-1": 67, "speed_km_per_s": 6.7, "lifetime_ps": 16, "percent_of_heat": 3.3}, {"branch": 1, "at": "q = (0, 1/9, 1/3)", "equivalent_wavevectors": 6, "frequency_cm-1": 41, "speed_km_per_s": 3.8, "lifetime_ps": 34, "percent_of_heat": 2.3}, {"branch": 3, "at": "q = (1/9, 1/9, 1/3)", "equivalent_wavevectors": 12, "frequency_cm-1": 104, "speed_km_per_s": 6.8, "lifetime_ps": 5.2, "percent_of_heat": 1.8}, {"branch": 1, "at": "q = (1/9, 0, 1/3)", "equivalent_wavevectors": 6, "frequency_cm-1": 41, "speed_km_per_s": 3.8, "lifetime_ps": 26, "percent_of_heat": 1.8}, {"branch": 3, "at": "q = (0, 1/9, 1/3)", "equivalent_wavevectors": 6, "frequency_cm-1": 67, "speed_km_per_s": 6.7, "lifetime_ps": 8.2, "percent_of_heat": 1.7}], "heat_capacity_weighted_anharmonic_linewidth_percent_of_frequency": 2.1, "cubic_forces_at_classical_thermal_displacements_percent_of_harmonic": 19, "four_phonon_percent_of_heat_carrying_phonons_scattering": 6, "tunnelling_percent_of_conductivity": 6}, "ground_state": {"method": "r²SCAN+U", "program": "dft", "energy_above_hull_meV_per_atom": 111, "magnetic_order": "ferrimagnetic"}, "notes_on_the_results": {"notes": ["The conductivity would be 6% higher without four-phonon scattering, and unchanged in the relaxation-time approximation.", "Our own correction for the longest sound waves, which phono3py's mesh samples poorly, gives 11% of the conductivity.", "The grains' walls are taken to scatter every phonon. The conductivity in grains includes 0.58 W/(m K) of tunnelling, which was calculated again with the walls' scattering added to the modes' widths. The values by axis within one grain include tunnelling.", "Tunnelling isn't calculated again for the mean values without four-phonon scattering and with one isotope of each element, but is held at 0.58 W/(m K).", "By the fitted force constants, the lowest optical mode at Γ is 173 cm⁻¹, with 58% of its kinetic energy on Ni, 30% on Co and 12% on O; and the lowest mode of the waves that double the cell, at q = (0, 0, 3/2), is 68 cm⁻¹, moving the atoms mostly perpendicular to c, with 58% of its kinetic energy on Co and 36% on O (24% on O2 and 12% on O1). A mode can be low because its atoms are heavy, so these shares needn't show which atom is held most loosely.", "A separate calculation of its harmonic spectrum, by frozen waves, found no imaginary mode at its own wavevectors.", "The remaining notes are on the crystal's structure and ground state.", "Another structure of this formula, one from the Materials Project in space group R3m, lies 31 meV per atom below the crystal."]}, "run_times": {"this_property": ["Drawing of randomly displaced supercells: 2 s on 4 vCPUs (Intel Xeon).", "r²SCAN+U single point, 92 runs (spin-polarised): from 19 s (39 atoms, 12 k-points) to 2.7 min (65 atoms, 12 k-points) on 16 vCPUs, summing to 73 min.", "PBEsol+U single point, 5 runs (13 atoms, spin-polarised): from 11 s (50 k-points, light settings) to 32 s (7×7×7 k-mesh) on 4 vCPUs (Intel Xeon), summing to 88 s.", "PBEsol+U search for the lowest filling of the orbitals, 2 runs (13 atoms, 16 k-points, spin-polarised, light settings): 8 to 66 s each on 4 vCPUs (Intel Xeon).", "PBEsol+U relaxation (13 atoms, 4×4×4 k-mesh, spin-polarised, 6 steps): 34 s on 4 vCPUs (Intel Xeon).", "PBEsol+U single point with band energies (13 atoms, 7×7×7 k-mesh, bands at 64 k-points, spin-polarised): 16 s on 16 vCPUs (AMD EPYC).", "PBEsol+U single point with band energies, 2 runs (13 atoms, 7×7×7 k-mesh, spin-polarised): 33 s (bands at 26 k-points) and 39 s (bands at 53 k-points) on 4 vCPUs (Intel Xeon).", "PBEsol+U DFPT permittivity and Born charges with their ground state (13 atoms, 6×6×6 k-mesh, further k-points of its own for the field's response, spin-polarised): 51 s on 16 vCPUs (AMD EPYC).", "phono3py and FourPhonon, phonon Boltzmann transport with three-phonon scattering and randomly sampled four-phonon processes, after a fit of force constants to given forces (13 atoms, 729 three-phonon q-points): 4.2 min on 16 vCPUs (AMD EPYC).", "Together these used 21 vCPU-hours."]}}